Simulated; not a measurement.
{"formula": "Sr2ScNbO6", "space_group": "C2/m", "property": "infrared spectrum", "method": {"name": "r²SCAN, from the harmonic vibrations at Γ and the Born charges", "program": "dft", "known_error": "In our tests of r²SCAN on 200 measured infrared and Raman lines of 41 crystals, half of the frequencies were within 1.6% and nine in ten within 7%, soft ones worst, but no intensity was compared with a measurement."}, "notes": ["By symmetry, the optical modes are 7Ag + 5Bg, seen in Raman spectra alone; and 6Au + 9Bu, seen in infrared spectra alone.", "Only a few kinds of bond are examined in naming a mode's motion, so it may also stretch others.", "The lines are at their harmonic, transverse frequencies. Stability away from Γ wasn't calculated. Intensities are areas, averaged over directions and for a mole of the formula as it's written. A relative one has the largest as 100, and is null where symmetry forbids the line. Brackets give the direction of the field that is absorbed. Only the main shares of the kinetic energy are given.", "The remaining notes are on the crystal's structure and ground state.", "In a wide-gap oxide of Ti, V, Nb, Ta, Mo or W, the gap in r²SCAN is typically 0 to 15% below the measured edge of absorption, by our tests."], "caution": "Some of these results are doubtful; see the notes after them.", "structure": {"cell": {"a": 9.852, "b": 5.699, "c": 5.731, "beta": 125.46}, "sites": [["Sr", "4i", 0.2498, 0, 0.7438], ["Sc", "2a", 0, 0, 0], ["Nb", "2d", 0, 0.5, 0.5], ["O", "4i", 0.2569, 0, 0.1907], ["O", "8j", 0.0355, 0.2555, 0.2926]], "relaxed_in": "r²SCAN", "starting_structure": "a calculated one from the Open Quantum Materials Database"}, "values": {"infrared_active_lines": 15, "strongest_line_cm-1": 235, "its_intensity_km_per_mol": 2736, "total_intensity_km_per_mol": 14140, "highest_polar_longitudinal_frequency_cm-1": 754, "lines": [{"frequency_cm-1": 62, "symmetry": "Bg", "relative_intensity": null, "raman_active": true, "kinetic_energy": "O 84%, Sr 16%"}, {"frequency_cm-1": 69, "symmetry": "Bg", "relative_intensity": null, "raman_active": true, "kinetic_energy": "O 100%"}, {"frequency_cm-1": 110, "symmetry": "Au (∥ b)", "relative_intensity": 33, "raman_active": false, "kinetic_energy": "Sr 47%, O 46%"}, {"frequency_cm-1": 130, "symmetry": "Bg", "relative_intensity": null, "raman_active": true, "kinetic_energy": "Sr 83%, O 17%"}, {"frequency_cm-1": 132, "symmetry": "Ag", "relative_intensity": null, "raman_active": true, "kinetic_energy": "Sr 99%"}, {"frequency_cm-1": 137, "symmetry": "Bu (⊥ b)", "relative_intensity": 29, "raman_active": false, "kinetic_energy": "Sr 53%, O 36%"}, {"frequency_cm-1": 144, "symmetry": "Ag", "relative_intensity": null, "raman_active": true, "kinetic_energy": "Sr 92%"}, {"frequency_cm-1": 168, "symmetry": "Bu (⊥ b)", "relative_intensity": 15, "raman_active": false, "kinetic_energy": "Sr 55%, O 25%, Nb 15%"}, {"frequency_cm-1": 209, "symmetry": "Au (∥ b)", "relative_intensity": 0, "raman_active": false, "kinetic_energy": "O 86%"}, {"frequency_cm-1": 218, "symmetry": "Ag", "relative_intensity": null, "raman_active": true, "kinetic_energy": "O 92%"}, {"frequency_cm-1": 224, "symmetry": "Bu (⊥ b)", "relative_intensity": 83, "raman_active": false, "kinetic_energy": "O 36%, Sc 33%, Nb 27%"}, {"frequency_cm-1": 228, "symmetry": "Au (∥ b)", "relative_intensity": 42, "raman_active": false, "kinetic_energy": "O 71%, Sc 17%"}, {"frequency_cm-1": 235, "symmetry": "Bu (⊥ b)", "relative_intensity": 100, "raman_active": false, "kinetic_energy": "O 48%, Sc 28%, Nb 23%"}, {"frequency_cm-1": 242, "symmetry": "Au (∥ b)", "relative_intensity": 40, "raman_active": false, "kinetic_energy": "O 72%, Nb 17%"}, {"frequency_cm-1": 290, "symmetry": "Bu (⊥ b)", "relative_intensity": 5, "raman_active": false, "kinetic_energy": "O 94%"}, {"frequency_cm-1": 362, "symmetry": "Au (∥ b)", "relative_intensity": 0, "raman_active": false, "kinetic_energy": "Sc 59%, Nb 38%"}, {"frequency_cm-1": 368, "symmetry": "Bu (⊥ b)", "relative_intensity": 8, "raman_active": false, "kinetic_energy": "Sc 53%, Nb 37%"}, {"frequency_cm-1": 373, "symmetry": "Bu (⊥ b)", "relative_intensity": 7, "raman_active": false, "kinetic_energy": "Sc 55%, Nb 37%"}, {"frequency_cm-1": 403, "symmetry": "Bg", "relative_intensity": null, "raman_active": true, "kinetic_energy": "O 99%"}, {"frequency_cm-1": 415, "symmetry": "Ag", "relative_intensity": null, "raman_active": true, "kinetic_energy": "O 99%"}, {"frequency_cm-1": 431, "symmetry": "Ag", "relative_intensity": null, "raman_active": true, "kinetic_energy": "O 100%"}, {"frequency_cm-1": 529, "symmetry": "Au (∥ b)", "relative_intensity": 55, "raman_active": false, "kinetic_energy": "O 97%", "motion": "stretches Nb–O and Sc–O"}, {"frequency_cm-1": 530, "symmetry": "Bu (⊥ b)", "relative_intensity": 51, "raman_active": false, "kinetic_energy": "O 97%", "motion": "stretches Nb–O and Sc–O"}, {"frequency_cm-1": 548, "symmetry": "Bg", "relative_intensity": null, "raman_active": true, "kinetic_energy": "O 100%", "motion": "stretches Nb–O and Sc–O"}, {"frequency_cm-1": 548, "symmetry": "Ag", "relative_intensity": null, "raman_active": true, "kinetic_energy": "O 100%", "motion": "stretches Nb–O and Sc–O"}, {"frequency_cm-1": 551, "symmetry": "Bu (⊥ b)", "relative_intensity": 48, "raman_active": false, "kinetic_energy": "O 98%", "motion": "stretches Nb–O and Sc–O"}, {"frequency_cm-1": 819, "symmetry": "Ag", "relative_intensity": null, "raman_active": true, "kinetic_energy": "O 100%", "motion": "stretches Nb–O and Sc–O"}]}, "ground_state": {"method": "r²SCAN", "program": "dft", "energy_above_hull_meV_per_atom": 0, "magnetic_order": "none"}, "notes_on_the_results": {"notes": ["The second strongest line, at 224 cm⁻¹, is 83% as strong as the strongest, so a small error could make them change places.", "The Born charges, as means over directions and each element's atoms, are 2.49 for Sr, 4.89 for Sc, 6.98 for Nb and −2.81 for O. A line's dipole needn't follow from the mean Born charges, since their principal values run from −4.71 to −1.78 for O."]}, "run_times": {"this_property": ["r²SCAN DFPT Γ-point phonons, permittivity and Born charges with their ground state (10 atoms, 4×4×4 k-mesh, further k-points of its own for the field's response): 16 s on 16 vCPUs (AMD EPYC)."]}}